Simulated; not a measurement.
{"formula": "Ta2RhPt6", "space_group": "C2/m", "property": "plasma frequency and Fermi velocity", "method": {"name": "r²SCAN", "program": "The DFT code and BoltzTraP2 26.3.1", "known_error": "In our tests on 28 metals, its plasma frequencies missed the measured ones by 13% in the median and were mostly too high, most of all in the magnets Fe and FeSn, at 1.7 and 2.6 times the measured."}, "notes": ["BoltzTraP2 interpolated the bands from 3416 irreducible k-points. The sums over the Fermi surface are at 300 K, without spin–orbit coupling. The plasma frequency is Drude's, unscreened. All electrons are taken to have one mean free path λ, which isn't calculated. Correlations that make electrons heavier are left out."], "values": {"plasma_frequency_eV": 3.25, "rms_fermi_velocity_1e5_m_per_s": 3.66, "resistivity_times_mean_free_path_1e-16_ohm_m2": 18.4, "lowest_plasma_frequency_eV": 2.89, "highest_plasma_frequency_eV": 3.58, "resistivity_times_mean_free_path_along_best_axis_1e-16_ohm_m2": 16.6, "resistivity_times_mean_free_path_along_worst_axis_1e-16_ohm_m2": 22.2}, "structure": {"cell": {"a": 11.986, "b": 3.886, "c": 6.295, "beta": 108.31}, "sites": [["Ta", "4i", 0.4411, 0, 0.6801], ["Rh", "2a", 0, 0, 0], ["Pt", "4i", 0.1019, 0, 0.6662], ["Pt", "4i", 0.2182, 0, 0.3384], ["Pt", "4i", 0.3356, 0, 0.9958]], "relaxed_in": "r²SCAN", "starting_structure": "a calculated one from the Alexandria database"}, "ground_state": {"method": "r²SCAN", "program": "dft", "energy_above_hull_meV_per_atom": 35, "magnetic_order": "none"}, "notes_on_the_results": {"notes": ["The plasma frequency is 3.58 eV along b, 3.24 at 11° from a and 2.89 at 11° from the normal to the ab plane, with a root mean square of 3.25. On their own k-mesh, these sums have 0.47 states per eV and atom at the Fermi level.", "The resistivity times λ is 16.6 × 10⁻¹⁶ Ω m² along b, 17.4 at 8° from a and 22.2 at 8° from the normal to the ab plane, with a harmonic mean of 18.4."]}, "run_times": {"this_property": ["r²SCAN single point with band energies, 9 runs (9 atoms, 360 k-points): from 11 s (bands at 153 k-points) to 25 s (bands at 1,138 k-points) on 16 vCPUs (AMD EPYC), summing to 2.7 min.", "BoltzTraP2, band interpolation and Boltzmann transport, 3 runs (9 atoms): from 3 s (5 bands, 153 irreducible k-points) to 7 s (6 bands, 1,171 irreducible k-points) on 4 vCPUs (Intel Xeon), summing to 14 s.", "BoltzTraP2, band interpolation and Boltzmann transport (9 atoms, 6 bands, 3,416 irreducible k-points): 59 s on 32 vCPUs (AMD EPYC).", "Together these used 76 vCPU-minutes."]}}